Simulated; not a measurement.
{"material": "amorphous Al₆₆Ta₂₀Hf₁₄ oxide", "family": "amorphous high-κ oxides", "design": {"base": "Al", "second": "Hf", "second_percent": 14, "third": "Ta", "third_percent": 20, "fourth": null, "fourth_percent": 0, "nitrogen": 0}, "nominal_atomic_percent": {"Al": 23.83, "Hf": 5.05, "O": 63.9, "Ta": 7.22}, "method": "One cell of this glass, which learned potentials quenched from the melt and DFT then relaxed. One cell's values scatter about the glass's. Springs kept the hot anions from pairing. So fast a quench leaves more disorder than a real glass has, and the composition may really crystallise or unmix. VASP then calculated the cells in r²SCAN+rVV10 at one k-point, without spin. A cell counts as relaxed if no force is over 0.15 eV/Å. A learned potential proposes how the ions follow a strain or a field, and directions in which it slides are pinned. That can leave one cell's modulus a fifth too high. The moduli are Voigt's averages, an upper bound. Neighbours are counted within 1.32 times the cation's usual distance to its three nearest anions, and their means are over the cations. The mean bond length averages each kind of bond's median. The formation energy is from the elements' crystals and molecules, whose runs had their own cutoff and k-meshes, with no correction. The electrons' responses are plain r²SCAN's. The spectrum is of independent electrons on a finer mesh, with the empty bands raised by HSE06's shift. Tauc's line is fitted where α is 30,000 to 200,000 per cm, and no gap is given where it ends well below the cells' lowest transitions. The index is at 633 nm, from ε∞ in a finite field, with that spectrum's dispersion.", "check_against_measurements": {"summary": "Against measurements on dense films and bulk glasses of oxides and oxynitrides, this method's mean error, and its root-mean-square error in a change, were: density 1% low and 5% (45 cases); Young's modulus 18% low and 21% (29 cases); index 1% high and 3% (34 cases); dielectric constant κ 3% low and 37% (76 cases); Tauc gap 13% low and 23% (31 cases, and 1 with no value). Over amorphous materials of all sorts, they were 1% high and 2% for 50 bond lengths, and 1% high and 13% for 53 coordination numbers. No formation energy or thermal conductivity was compared.", "properties": {"density": {"bar": "met", "least_change_taken_as_resolved": "12%"}, "Young's modulus": {"bar": "missed, with an error in a change of 21% (23% among films), against a bar of 11% and 64% for predicting no change", "least_change_taken_as_resolved": "26%"}, "refractive index": {"bar": "missed, with an error in a change of 4.1% among films, against a bar of 3.5% and 19% for predicting no change", "least_change_taken_as_resolved": "7%"}, "dielectric constant κ": {"bar": "missed, with an error in a change of 37% (45% among films), against a bar of 15% and 90% for predicting no change", "least_change_taken_as_resolved": "57%"}, "Tauc gap": {"bar": "missed, with an error in a change of 23%, against a bar of 9% and 39% for predicting no change", "least_change_taken_as_resolved": "26%"}, "mean bond length": {"bar": "missed, with an error in a change of 2.7% among films, against a bar of 2% and 22% for predicting no change", "least_change_taken_as_resolved": "4%"}, "mean coordination number": {"bar": "missed, with an error in a change of 13% (15% among films), against a bar of 10% and 69% for predicting no change", "least_change_taken_as_resolved": "17%"}}}, "atoms_in_the_cell": {"Al": 23, "Hf": 5, "O": 62, "Ta": 7}, "density_g_per_cm3": 5.341, "youngs_modulus_gpa": 136.912, "mean_coordination": 4.914, "mean_bond_length_angstrom": 1.892, "formation_energy_ev_per_atom": -3.266, "bulk_modulus_gpa": 106.499, "shear_modulus_gpa": 53.243, "failures": [], "structure_from_the_learned_potential": {"cubic_cell_side_angstrom": 10.553, "positions_angstrom": {"Al": [[7.955, 9.706, 1.655], [8.283, 4.663, 10.239], [2.483, 9.665, 7.895], [6.939, 5.042, 5.82], [3.375, 9.748, 0.903], [1.365, 2.759, 0.105], [6.971, 8.215, 7.181], [7.346, 2.751, 3.491], [7.268, 2.026, 0.858], [4.652, 8.593, 8.731], [4.552, 7.113, 5.772], [4.256, 6.921, 1.914], [5.926, 0.243, 9.712], [4.116, 5.804, 9.695], [5.115, 5.001, 3.678], [9.622, 7.006, 8.777], [9.755, 4.47, 7.324], [6.915, 7.662, 9.925], [2.393, 3.477, 4.039], [5.454, 0.312, 6.678], [1.617, 7.215, 0.246], [2.063, 6.382, 4.293], [7.496, 6.321, 1.744]], "Hf": [[4.265, 2.414, 1.526], [0.533, 9.425, 5.13], [1.713, 6.715, 7.54], [10.527, 1.501, 2.398], [10.366, 5.138, 2.336]], "O": [[1.593, 1.748, 6.791], [3.051, 5.307, 8.346], [10.177, 6.943, 7.016], [9.833, 0.09, 6.51], [4.078, 2.805, 8.038], [6.601, 4.129, 7.329], [7.472, 8.103, 1.15], [6.794, 4.253, 4.162], [9.289, 5.164, 8.895], [7.309, 6.053, 10.5], [8.83, 6.349, 3.358], [7.597, 3.076, 9.999], [7.444, 6.956, 5.875], [0.588, 6.616, 1.508], [2.276, 9.807, 4.16], [3.176, 6.399, 0.568], [5.275, 5.613, 5.338], [8.573, 4.824, 1.458], [7.454, 10.025, 3.324], [0.932, 4.775, 7.044], [5.155, 7.253, 9.851], [8.851, 4.945, 5.842], [2.944, 3.292, 0.467], [4.123, 10.026, 7.448], [6.94, 9.828, 6.279], [1.793, 9.002, 0.529], [2.955, 3.692, 5.665], [9.434, 2.763, 7.337], [3.53, 6.253, 3.361], [5.796, 6.053, 2.311], [5.438, 1.869, 10.437], [1.234, 4.867, 3.847], [7.942, 7.452, 8.431], [0.605, 7.412, 4.487], [1.087, 2.852, 8.949], [5.282, 7.662, 7.251], [2.914, 8.078, 8.64], [7.639, 1.752, 4.906], [6.135, 1.196, 8.096], [4.823, 0.625, 5.008], [1.339, 0.014, 8.823], [10.015, 0.336, 4.04], [9.633, 0.833, 9.44], [6.412, 9.22, 8.949], [0.792, 6.682, 9.353], [4.329, 9.967, 10.046], [9.109, 8.701, 5.09], [0.27, 3.45, 1.321], [3.783, 0.536, 2.084], [6.194, 2.574, 2.179], [2.839, 6.723, 5.834], [7.189, 0.272, 0.52], [4.154, 8.673, 2.085], [9.68, 10.2, 1.494], [4.752, 8.46, 4.659], [3.984, 3.649, 3.178], [1.137, 1.087, 0.767], [1.484, 2.146, 3.457], [1.467, 8.866, 6.739], [8.582, 2.182, 2.277], [9.828, 8.553, 9.767], [5.196, 4.457, 9.865]], "Ta": [[5.84, 3.138, 8.719], [9.248, 6.792, 5.192], [10.521, 1.359, 7.783], [8.233, 0.004, 4.933], [0.119, 10.073, 10.349], [2.407, 3.436, 7.415], [4.068, 9.933, 3.82]]}}, "structure_relaxed_by_dft": {"cubic_cell_side_angstrom": 10.545, "positions_angstrom": {"Al": [[7.947, 9.703, 1.663], [8.284, 4.658, 10.228], [2.481, 9.665, 7.885], [6.928, 5.046, 5.806], [3.366, 9.745, 0.903], [1.365, 2.756, 0.109], [6.967, 8.206, 7.167], [7.342, 2.753, 3.496], [7.26, 2.032, 0.86], [4.651, 8.587, 8.724], [4.544, 7.114, 5.764], [4.255, 6.914, 1.91], [5.922, 0.243, 9.709], [4.12, 5.792, 9.691], [5.11, 5.0, 3.672], [9.612, 7.0, 8.77], [9.744, 4.473, 7.306], [6.916, 7.662, 9.92], [2.394, 3.463, 4.043], [5.452, 0.317, 6.669], [1.606, 7.201, 0.254], [2.056, 6.372, 4.284], [7.504, 6.318, 1.748]], "Hf": [[4.261, 2.422, 1.521], [0.534, 9.417, 5.118], [1.71, 6.722, 7.531], [10.521, 1.489, 2.397], [10.351, 5.113, 2.343]], "O": [[1.591, 1.742, 6.785], [3.058, 5.305, 8.335], [10.17, 6.936, 7.006], [9.812, 0.099, 6.494], [4.079, 2.8, 8.042], [6.597, 4.139, 7.319], [7.465, 8.103, 1.154], [6.786, 4.256, 4.151], [9.282, 5.16, 8.879], [7.324, 6.057, 10.489], [8.812, 6.352, 3.337], [7.602, 3.071, 9.989], [7.436, 6.949, 5.866], [0.59, 6.595, 1.522], [2.284, 9.795, 4.158], [3.173, 6.398, 0.564], [5.264, 5.613, 5.332], [8.564, 4.806, 1.457], [7.444, 10.027, 3.327], [0.93, 4.775, 7.036], [5.157, 7.242, 9.837], [8.84, 4.942, 5.825], [2.938, 3.311, 0.467], [4.12, 10.024, 7.439], [6.932, 9.818, 6.284], [1.788, 8.983, 0.537], [2.955, 3.687, 5.666], [9.426, 2.768, 7.329], [3.518, 6.237, 3.347], [5.791, 6.047, 2.304], [5.433, 1.871, 10.431], [1.224, 4.852, 3.855], [7.94, 7.457, 8.419], [0.604, 7.404, 4.476], [1.086, 2.841, 8.944], [5.277, 7.663, 7.241], [2.915, 8.077, 8.626], [7.635, 1.766, 4.919], [6.139, 1.196, 8.094], [4.834, 0.635, 5.003], [1.327, 0.006, 8.817], [10.006, 0.323, 4.031], [9.606, 0.822, 9.434], [6.407, 9.216, 8.95], [0.794, 6.668, 9.345], [4.32, 9.963, 10.035], [9.098, 8.693, 5.09], [0.262, 3.434, 1.32], [3.769, 0.545, 2.072], [6.189, 2.567, 2.184], [2.832, 6.721, 5.822], [7.18, 0.278, 0.53], [4.155, 8.666, 2.077], [9.672, 10.186, 1.499], [4.758, 8.448, 4.647], [3.984, 3.641, 3.183], [1.148, 1.08, 0.763], [1.482, 2.134, 3.461], [1.456, 8.866, 6.737], [8.58, 2.183, 2.286], [9.82, 8.524, 9.781], [5.206, 4.452, 9.877]], "Ta": [[5.845, 3.137, 8.711], [9.248, 6.788, 5.179], [10.509, 1.361, 7.781], [8.232, 0.013, 4.945], [0.119, 10.057, 10.344], [2.406, 3.44, 7.42], [4.08, 9.93, 3.809]]}}, "run_times": ["melt and quench on the learned potential PET-MAD-S 1.6 (with VASP's single points, to correct its pressure), 6 runs (97 to 102 atoms): 5,103 to 6,794 s each on 4 vCPUs (AMD EPYC).", "r²SCAN+rVV10 relaxation in VASP, 6 runs (97 to 102 atoms): 231 to 452 s each on 16 vCPUs (AMD EPYC, Intel Xeon).", "r²SCAN response to a field in VASP, 4 runs (97 atoms): 616 to 2,005 s each on 16 vCPUs (AMD EPYC, Intel Xeon).", "r²SCAN+rVV10 force constants in VASP, 4 runs (97 atoms): 525 to 729 s each on 16 vCPUs (AMD EPYC, Intel Xeon).", "r²SCAN+rVV10 elastic constants in VASP, 6 runs (97 to 102 atoms): 781 to 1,118 s each on 16 vCPUs (AMD EPYC, Intel Xeon).", "HSE06 levels in VASP, 4 runs (97 atoms): 99 to 174 s each on 16 vCPUs (AMD EPYC, Intel Xeon).", "r²SCAN optical spectrum in VASP, 4 runs (97 atoms): 490 to 691 s each on 16 vCPUs (AMD EPYC)."]}